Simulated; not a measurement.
{"formula": "LiGeBO4", "space_group": "I-4", "property": "point defect", "of": {"defect": "B vacancy"}, "method": {"name": "HSE06 supercell at one k-point, with the atoms held where r²SCAN left them after a search in PBEsol, and corrected for its size", "program": "VASP 6.6.1, with our DFT code for the band gap and the permittivities, and pydefect 0.10.1 for the correction", "known_error": "This sort of defect wasn't checked systematically, but donors' levels deeper than 0.1 eV were 0.3 eV from measured ones on average, and anion vacancies' 0.5 eV; it binds localised holes less deeply than our study in r²SCAN, by up to 2 eV in the widest gaps."}, "notes": ["Charges from +3 to −3 were calculated, in a supercell of 91 atoms whose images lie 10.1 Å apart. There, at one mean-value k-point, away from Γ, VASP relaxed 44 defect structures with PBEsol, and then, with r²SCAN, the best at each charge that the defect held. A relaxation stops, often at its first step in the second functional, once it is predicted to gain under 4 meV more in the first or 8 meV in the second, and that gain is counted. One that runs out of steps may have up to 50 meV left. The size correction (after Kumagai and Oba) uses a static permittivity of 6.0 to 6.9 by axis.", "At a charge of −1 or above, the vacancy's holes can bond the anions around it in many ways. So further starting structures brought those anions together, or moved one towards the empty site. The most promising new structures, if any, were also relaxed in r²SCAN, and count where it finds them clearly lower. A still lower one isn't ruled out.", "The remaining notes are on the crystal's structure and ground state.", "The gap in r²SCAN is typically 20 to 30% too narrow, by our tests."], "caution": "Some of these results are doubtful; see the notes after them.", "structure": {"cell": {"a": 4.496, "c": 6.909}, "sites": [["Li", "2a", 0, 0, 0], ["Ge", "2b", 0, 0, 0.5], ["B", "2c", 0, 0.5, 0.25], ["O", "8g", 0.1706, 0.287, 0.3679]], "relaxed_in": "r²SCAN", "starting_structure": "a measured one from the Crystallography Open Database"}, "values": {"host_band_gap_eV": 6.79, "stable_charges": [3, 1, 0, -1, -2, -3], "further_charges_may_be_stable": true, "transition_levels": [{"charges": "+3/+1", "above_valence_band_eV": null, "below_conduction_band_eV": null}, {"charges": "+1/0", "above_valence_band_eV": 2.65, "below_conduction_band_eV": 4.14}, {"charges": "0/-1", "above_valence_band_eV": 2.79, "below_conduction_band_eV": 3.99}, {"charges": "-1/-2", "above_valence_band_eV": 3.52, "below_conduction_band_eV": 3.27}, {"charges": "-2/-3", "above_valence_band_eV": 3.57, "below_conduction_band_eV": 3.21}]}, "ground_state": {"method": "r²SCAN", "program": "our DFT code", "energy_above_hull_meV_per_atom": 0, "magnetic_order": "none"}, "notes_on_the_results": {"notes": ["VASP then ran HSE06 on eight of the defect's structures and on the perfect cell, with the atoms held. Those are the states that were stable in r²SCAN or might become so, and the hybrid hasn't tested any other charge. The valence-band top is the perfect cell's highest level, moved by r²SCAN's step from its k-point to the true top, and the gap of 6.8 eV is HSE06's by our DFT code.", "A hybrid can put a charge's structures and spins in another order than r²SCAN does, and tends to favour bonds between anions. So any other one that r²SCAN had relaxed was to be repeated too, if by r²SCAN's differences of energy it would come within 0.2 eV of being stable in HSE06, or within 0.8 eV where it has more such bonds than r²SCAN's choice. That added one run, at a charge of −1, but that changes none of the stable states.", "As the Fermi level rises through the gap, the defect's charge goes from +3 to +1, then 0, then −1, then −2, then −3. (+1/0) lies 2.65 eV above the valence-band top and 4.14 eV below the conduction-band bottom. (0/−1) lies 2.79 eV above the valence-band top and 3.99 eV below the conduction-band bottom. (−1/−2) lies 3.52 eV above the valence-band top and 3.27 eV below the conduction-band bottom. (−2/−3) lies 3.57 eV above the valence-band top and 3.21 eV below the conduction-band bottom.", "At a charge of −3, its 4 nearest O (at first 1.47 Å away) move about 0.35 Å outwards. At a charge of −2, with one unpaired electron and 70% of the atoms' spin on one O, its 4 nearest O (at first 1.47 Å away) move about 0.3 Å outwards. At a charge of −1, its 4 nearest O (at first 1.47 Å away) move by up to 0.3 Å outwards and 0.2 Å inwards, and two O have formed a bond of 1.49 Å. At a charge of 0, with one unpaired electron and 93% of the atoms' spin on two O, its 4 nearest O (at first 1.47 Å away) move by under 0.05 Å on average, and two O have formed a bond of 1.47 Å. At a charge of +1, its 4 nearest O (at first 1.47 Å away) move about 0.05 Å inwards, and 4 atoms have between them formed 2 O–O bonds of 1.47 Å.", "At a charge of +2, HSE06 leaves a force of 2.0 eV/Å, net of any in the perfect cell, on an atom of a localised state that misses being stable by 0.37 eV, so that state might gain up to some tenths of an eV by relaxing. With self-interaction taken out, the study in r²SCAN traps a hole 4.32 eV from the valence-band top, at a charge of −2. Methods can differ by half an eV or more on such a carrier, even on one structure.", "The study in r²SCAN has these doubts, which the hybrid hasn't tested. With the Fermi level at the valence-band top, Ge on B's site and a distant vacancy of Ge together cost 3.5 eV less, so there this vacancy may turn into such a pair.", "The charges 0 and −2 are stable by 0.07 eV at most, which is within this method's error, so they may not all be stable. In the study in r²SCAN, the last hole at a charge of +3 is bound hardly more deeply, if at all, than one that traps itself in the perfect crystal, which gains 1.03 eV with its self-interaction avoided. So it may belong or pass to the host, and that charge may not be stable. HSE06 often makes so wide a gap too narrow, by a few tenths of an eV or, in the widest, by over 2 eV, so levels may lie further from one edge or both than is given, and one just inside the true gap may be missed.", "Separate calculations, on this crystal or similar ones, suggest that, at a charge of +3, the vacancy may have a lower structure than this search found, in which an atom of another element has left its own site for the empty one. So the values that this is estimated to change most aren't given, and others may be off by some tenths of an eV. The other values and notes are for the structures that were found, which may persist behind a barrier that wasn't calculated."]}, "run_times": {"this_property": ["Our DFT code, r²SCAN single point (7 atoms, 5×5×5 k-mesh): 3 s on 4 vCPUs (AMD EPYC 9R45).", "Our DFT code, HSE06 single point with band energies (7 atoms, 75 k-points, bands at 3 k-points): 15 s on 16 vCPUs (AMD EPYC).", "Our DFT code, r²SCAN single point with band energies (7 atoms, 245 k-points, bands at 4 k-points): 6 s on 4 vCPUs (AMD EPYC).", "Our DFT code, r²SCAN DFPT Γ-point phonons, permittivity and Born charges with their ground state (7 atoms, 5×5×5 k-mesh, further k-points of its own for the field's response): 13 s on 4 vCPUs (AMD EPYC 9R45).", "pydefect, finite-size charge corrections, 64 runs: 2 to 6 s each on 4 vCPUs, summing to 2.4 min.", "Its runs, timed or not, include those on the perfect crystal, and the semilocal search for the defect's structures."]}}